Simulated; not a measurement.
{"formula": "La2Ir4SnAs3", "space_group": "P-4m2", "property": "Mössbauer parameters", "of": {"nucleus": "119Sn"}, "method": {"name": "r²SCAN", "program": "dft", "known_error": "In our tests its isomer shifts missed 27 measured ones by 0.12 mm/s on average, and its splittings were typically a quarter off, and too large for tin(II)."}, "notes": ["The parameters are for atoms at rest. Velocities are for the γ ray of 23.87 keV. The splitting has the sign of eQVzz, for the excited level's tabulated quadrupole moment Q of −132 mb (Stone, IAEA, INDC(NDS)-0833, 2021).", "The isomer shift is against CaSnO₃ or SnO₂, from the density at the nucleus by a straight line that is fitted to the measured shifts of 27 sites. How well it ranks similar crystals hasn't been tested.", "Spin–orbit coupling is left out, which can move the gradients at and beside Ir and Sn. In our tests it moved some heavy elements' by next to nothing, and Bi's in Bi₂Se₃ by over half."], "values": {"sites": {"Sn": {"isomer_shift_mm_per_s": 1.7, "quadrupole_splitting_mm_per_s": 1.27, "Vzz_1e21_V_per_m2": -15.4, "asymmetry": 0, "Vzz_axis": "along c"}}}, "structure": {"cell": {"a": 4.257, "c": 10.682}, "sites": [["La", "2g", 0, 0.5, 0.2418], ["Ir", "1a", 0, 0, 0], ["Ir", "1b", 0.5, 0.5, 0], ["Ir", "2g", 0, 0.5, 0.6421], ["Sn", "1c", 0.5, 0.5, 0.5], ["As", "1d", 0, 0, 0.5], ["As", "2g", 0, 0.5, 0.8681]], "relaxed_in": "r²SCAN", "starting_structure": "a calculated one from the Alexandria database"}, "ground_state": {"method": "r²SCAN", "program": "dft", "energy_above_hull_meV_per_atom": 77, "magnetic_order": "none"}, "notes_on_the_results": {"notes": ["By Löwdin's projections, Sn's valence shell holds 1.36 s and 2.66 p electrons, of which the p orbital along the axis of Vzz holds 1.02 electrons, and the two across it 0.82 each on average. These counts move charge from anions to cations, so they compare only between sites with like neighbours, and to about 0.03 electron. In our tests such counts followed large changes of a gradient, but not always those of about 10%. In a few test crystals an s electron was worth about +3.6 mm/s of shift, and a p electron −0.4."]}, "run_times": {"this_property": ["r²SCAN single point with electric field gradients (10 atoms, 1,960 k-points): 32 s on 16 vCPUs (AMD EPYC).", "r²SCAN single point with electric field gradients (10 atoms, 968 k-points): 57 s on 4 vCPUs (AMD EPYC).", "r²SCAN single point (10 atoms, 432 k-points): 44 s on 4 vCPUs (AMD EPYC).", "Together these used 15 vCPU-minutes."]}}